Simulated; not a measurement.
{"material": "amorphous SiO₂/largely crystalline HfO₂ with an oxide layer of 75% Zr and 25% Pm", "family": "dipole layers between amorphous silica and largely crystalline hafnia", "design": {"dopant": "Zr", "codopant": "Pm", "share": 25}, "added_cations_1e14_per_cm2": {"Pm": 1.81, "Zr": 5.44}, "method": "Learned potentials made this structure. NEP89 quenched the two films, and PET-MAD relaxed them, and then, with every mass set to 25 u, melted the middle of the stack at 5000 K, held it at 3200 K for 4.5 ps, cooled it to 1400 K in 9 ps and then to 100 K, and relaxed it. r²SCAN in our DFT code at 500 eV (PAW, Γ point, dipole correction) then relaxed it for up to 12 steps, towards 0.12 eV/Å. Atoms tagged 0 stayed where the potentials put them, and those tagged 2 moved as one body. The undoped stacks' and crystalline oxides' values were calculated beforehand in our DFT code, with the same PAW files. A threshold shift is the vacuum step of a blank, which is the same stack with a layer of HfO₂, less this stack's. The learned potential is poor for open 4f shells, so it melted La in place of Pm, and only the DFT relaxation tells the two apart. There Pm is trivalent, with its 4f electrons held in the core, so their levels are left out of the gap.", "check_against_measurements": "This method missed its check: for six elements, differences between mean shifts were 0.32 V off, where 0.25 was allowed and predicting no change gives 0.44. That supports a large change's direction, and not its size. The other quantities are unchecked. No measured shift was compared for Pm. No measured shift was compared for Zr.", "limits": "There is no silicon channel, gate metal or fixed charge, and the layer was put at the interface by hand. The potentials have no explicit long-range electrostatics. PET-MAD's energies favour large dipoles more than r²SCAN's do, so it probably exaggerates differences between layers. The slab's free faces can set its gap. The melt's height is fixed by an assumed volume for each oxide, which the added thickness mostly repeats.", "note": "This is one small glass. Its step scatters from glass to glass by 0.6 to 1.2 V, depending on the layer, so only the mean of many is a prediction. A state's shares are as our DFT code divides it among the atoms, and another division would give other shares.", "caution": "Some of these results are doubtful; see the notes after them.", "zero_of_the_shifts": "The blank only adds HfO₂ to HfO₂, which should shift nothing, yet its vacuum step lies 0.26 ± 0.05 V from that of the stack with no layer, for an unknown cause. So the zero of these shifts is unsure by about that much, and those from the blank were mostly more negative than the measured ones. This layer's mean shift is negative from the blank and positive from the stack with no layer, so the calculation doesn't show which way it moves a threshold.", "threshold_shift_of_all_cells_V": {"mean": -0.224, "standard_error": 0.069, "cells": 126, "mean_from_the_stack_with_no_layer": 0.037}, "r2SCAN": {"vacuum_step_hafnia_less_silica_eV": 0.631, "slab_gap_eV": 2.456, "highest_filled_state_shares": {"O": 0.95, "Si": 0.0, "Hf": 0.05, "Zr": 0.0, "Pm": 0.0}, "lowest_empty_state_shares": {"O": 0.54, "Si": 0.45, "Hf": 0.0, "Zr": 0.0, "Pm": 0.01}, "threshold_shift_V": -2.63, "largest_force_left_eV_per_angstrom": 0.089, "dopants": {"Pm": {"effective_coordination_number": 4.74, "oxygen_bond_angstrom": 2.306, "share_of_its_oxygens_on_Si": 0.5, "share_of_its_oxygens_on_Hf": 0.38}, "Zr": {"effective_coordination_number": 4.74, "oxygen_bond_angstrom": 2.048, "share_of_its_oxygens_on_Si": 0.33, "share_of_its_oxygens_on_Hf": 0.67}}, "Si_O_Si_bridges": 41, "oxygens_on_one_Si": 13, "O_O_bonds": 0}, "HSE06_on_that_structure": {"vacuum_step_hafnia_less_silica_eV": 0.636, "slab_gap_eV": 3.432}, "structure_from_the_learned_potentials": {"cell_angstrom": [10.5, 10.5, 29.0], "elements": "O O O O Si O O Si O O O Si O O Si O O Si O O O O O O O O O O Si O Si O Si O O Si O Si O O O O Si O Si O O Si O O Si Si Si O O Si O O O O O Si Si O Si Si O Si Si Si O O O O O O O O O O O Hf Hf O Hf Hf O O O O O O O O O O O O O Hf O Hf O Hf O O O Hf O O O O Hf O O O O O Hf O Hf O Hf Hf Hf Hf Hf Hf Hf Hf O O O Hf Hf O O Hf O O O Hf O Hf O O O Zr Pm O O O Pm O O O O Zr Zr O O O Zr O O Zr Zr", "tags": "10111101010011110011001101001001100010001001010101010111000000010100100111211111222121211122212122222212121112221111221211211111212212222222111211111111111111111111111", "positions_angstrom": [[1.191, 2.003, 9.679], [8.316, 8.392, 5.29], [1.971, 4.453, 13.985], [1.747, 9.702, 11.768], [5.901, 4.482, 13.372], [8.618, 5.156, 13.127], [6.318, 6.711, 5.111], [3.127, 3.414, 13.419], [1.421, 1.264, 5.365], [3.797, 7.866, 8.5], [6.534, 1.057, 5.79], [5.37, 5.598, 5.803], [5.732, 1.111, 15.658], [4.16, 5.206, 9.552], [8.733, 7.622, 10.698], [1.415, 4.687, 10.255], [9.181, 1.003, 5.431], [1.27, 0.757, 8.662], [6.268, 8.85, 15.995], [0.316, 2.9, 11.971], [0.269, 9.429, 5.566], [5.67, 9.144, 5.598], [7.81, 7.36, 11.993], [3.199, 6.071, 11.754], [2.613, 5.385, 7.406], [10.377, 4.778, 15.394], [7.86, 4.992, 7.967], [8.038, 2.604, 7.148], [4.114, 4.824, 11.154], [3.978, 0.631, 5.566], [2.709, 4.539, 6.022], [9.123, 6.272, 9.857], [1.605, 6.021, 11.197], [3.137, 3.019, 6.319], [5.168, 0.045, 7.863], [8.206, 8.943, 8.19], [1.158, 9.785, 9.293], [0.126, 0.5, 5.949], [1.202, 4.577, 5.43], [2.591, 0.856, 7.735], [4.521, 9.61, 10.35], [9.595, 8.329, 7.612], [6.825, 8.054, 5.872], [0.534, 5.976, 12.354], [2.78, 1.459, 6.234], [3.331, 3.522, 11.757], [8.992, 4.563, 5.628], [7.834, 6.533, 13.406], [10.44, 6.802, 5.637], [6.307, 6.023, 13.793], [10.389, 5.257, 6.11], [1.001, 8.88, 10.628], [3.793, 6.082, 8.247], [10.002, 8.543, 11.121], [9.587, 3.66, 9.725], [5.227, 10.043, 15.463], [3.939, 5.173, 5.134], [8.042, 10.459, 7.625], [7.034, 8.044, 7.501], [0.086, 0.824, 7.561], [4.993, 6.322, 7.204], [9.786, 8.22, 5.996], [7.77, 4.099, 6.618], [7.949, 8.703, 9.745], [9.235, 4.966, 8.837], [4.499, 9.301, 8.839], [6.305, 4.276, 5.959], [5.329, 0.082, 6.24], [0.53, 3.295, 10.417], [7.97, 1.132, 6.513], [10.423, 5.112, 7.745], [1.636, 7.399, 10.321], [4.514, 3.58, 20.307], [10.076, 3.452, 20.294], [5.759, 7.072, 23.835], [10.107, 7.322, 20.098], [2.026, 4.006, 19.682], [3.817, 10.199, 16.347], [4.474, 10.495, 20.303], [2.069, 6.604, 19.635], [8.522, 1.821, 22.072], [1.802, 8.818, 23.461], [4.388, 0.069, 22.362], [0.018, 1.901, 18.29], [9.635, 3.571, 22.362], [3.71, 5.367, 19.757], [5.8, 5.315, 21.879], [2.821, 1.925, 13.859], [3.173, 1.659, 18.626], [3.826, 6.23, 15.947], [8.201, 7.067, 23.887], [2.949, 0.068, 23.885], [3.273, 5.319, 22.073], [8.623, 10.287, 17.456], [0.508, 7.07, 23.833], [10.413, 9.651, 15.303], [5.759, 3.568, 23.836], [0.551, 8.817, 21.876], [2.949, 3.568, 23.889], [1.801, 5.318, 23.461], [8.2, 0.068, 23.885], [7.054, 8.817, 23.462], [9.886, 2.381, 14.68], [1.802, 1.816, 23.461], [5.282, 2.736, 17.671], [0.55, 5.319, 21.875], [9.328, 0.011, 20.092], [1.526, 8.607, 20.004], [4.51, 7.157, 20.35], [3.272, 1.82, 22.072], [8.524, 8.818, 22.072], [8.521, 5.319, 22.071], [9.094, 8.769, 18.942], [8.708, 5.1, 18.515], [7.16, 2.801, 19.531], [0.828, 8.979, 18.214], [8.2, 3.57, 23.888], [5.8, 1.81, 21.879], [1.656, 9.227, 16.194], [0.549, 1.81, 21.877], [1.962, 5.472, 15.923], [4.675, 8.207, 18.045], [7.052, 1.817, 23.463], [5.591, 8.872, 19.682], [3.625, 1.799, 16.742], [0.311, 5.214, 19.619], [8.409, 1.33, 18.821], [6.826, 4.137, 18.065], [4.387, 3.57, 22.365], [1.336, 1.992, 19.861], [2.949, 7.068, 23.886], [5.8, 8.816, 21.878], [0.628, 5.18, 17.605], [9.638, 0.069, 22.36], [7.052, 5.318, 23.463], [3.272, 8.818, 22.072], [0.509, 3.57, 23.831], [4.387, 7.07, 22.362], [5.76, 0.07, 23.834], [0.508, 0.069, 23.833], [8.046, 0.219, 14.455], [5.224, 1.779, 19.606], [1.733, 0.066, 20.215], [9.638, 7.069, 22.36], [1.564, 1.032, 16.158], [9.081, 7.766, 17.166], [5.213, 5.434, 18.336], [9.169, 5.875, 16.728], [0.91, 0.568, 13.601], [1.286, 7.287, 15.95], [6.905, 3.295, 13.792], [2.361, 3.45, 16.506], [3.718, 8.68, 12.602], [5.058, 9.704, 13.904], [2.321, 9.327, 14.295], [8.124, 2.671, 16.976], [7.119, 5.53, 16.503], [5.421, 6.908, 16.807], [0.429, 2.653, 16.471], [7.339, 8.069, 19.324], [8.469, 7.337, 14.642], [6.617, 0.319, 19.075], [10.355, 4.322, 13.413], [5.611, 4.701, 11.744], [4.49, 4.058, 14.05], [7.573, 1.971, 15.119], [8.504, 9.194, 15.675]]}, "structure_after_r2SCAN": {"cell_angstrom": [10.5, 10.5, 29.0], "elements": "O O O O Si O O Si O O O Si O O Si O O Si O O O O O O O O O O Si O Si O Si O O Si O Si O O O O Si O Si O O Si O O Si Si Si O O Si O O O O O Si Si O Si Si O Si Si Si O O O O O O O O O O O Hf Hf O Hf Hf O O O O O O O O O O O O O Hf O Hf O Hf O O O Hf O O O O Hf O O O O O Hf O Hf O Hf Hf Hf Hf Hf Hf Hf Hf O O O Hf Hf O O Hf O O O Hf O Hf O O O Zr Pm O O O Pm O O O O Zr Zr O O O Zr O O Zr Zr", "tags": "10111101010011110011001101001001100010001001010101010111000000010100100111211111222121211122212122222212121112221111221211211111212212222222111211111111111111111111111", "positions_angstrom": [[1.223, 2.047, 9.612], [8.316, 8.392, 5.29], [2.242, 4.442, 13.935], [1.827, 9.69, 11.751], [6.134, 4.42, 13.311], [8.885, 5.128, 13.131], [6.318, 6.711, 5.111], [3.339, 3.377, 13.33], [1.421, 1.264, 5.365], [3.782, 7.877, 8.457], [6.534, 1.057, 5.79], [5.37, 5.598, 5.803], [5.998, 1.075, 15.518], [4.259, 5.223, 9.519], [8.789, 7.618, 10.691], [1.507, 4.715, 10.221], [9.181, 1.003, 5.431], [1.27, 0.757, 8.662], [6.611, 8.856, 15.914], [0.46, 2.908, 11.932], [0.269, 9.429, 5.566], [5.67, 9.144, 5.598], [7.919, 7.304, 12.0], [3.367, 6.145, 11.7], [2.613, 5.385, 7.406], [10.7, 4.66, 15.44], [7.86, 4.992, 7.967], [8.038, 2.604, 7.148], [4.289, 4.886, 11.131], [3.978, 0.631, 5.566], [2.709, 4.539, 6.022], [9.145, 6.281, 9.822], [1.746, 6.031, 11.187], [3.137, 3.019, 6.319], [5.168, 0.045, 7.863], [8.206, 8.943, 8.19], [1.18, 9.791, 9.291], [0.126, 0.5, 5.949], [1.202, 4.577, 5.43], [2.591, 0.856, 7.735], [4.567, 9.571, 10.342], [9.595, 8.329, 7.612], [6.825, 8.054, 5.872], [0.741, 5.976, 12.388], [2.78, 1.459, 6.234], [3.511, 3.575, 11.679], [8.992, 4.563, 5.628], [8.062, 6.479, 13.416], [10.44, 6.802, 5.637], [6.556, 5.924, 13.825], [10.389, 5.257, 6.11], [1.073, 8.866, 10.626], [3.793, 6.082, 8.247], [10.068, 8.524, 11.084], [9.635, 3.679, 9.727], [5.522, 9.986, 15.356], [3.939, 5.173, 5.134], [8.042, 10.459, 7.625], [7.034, 8.044, 7.501], [0.086, 0.824, 7.561], [4.993, 6.322, 7.204], [9.786, 8.22, 5.996], [7.77, 4.099, 6.618], [7.977, 8.697, 9.747], [9.235, 4.966, 8.837], [4.501, 9.292, 8.828], [6.305, 4.276, 5.959], [5.329, 0.082, 6.24], [0.603, 3.336, 10.392], [7.97, 1.132, 6.513], [10.423, 5.112, 7.745], [1.717, 7.398, 10.29], [4.942, 3.568, 20.245], [10.522, 3.454, 20.232], [6.202, 7.074, 23.783], [10.53, 7.327, 20.043], [2.457, 4.017, 19.602], [4.134, 10.141, 16.268], [4.885, 10.483, 20.248], [2.514, 6.623, 19.657], [8.965, 1.822, 22.02], [2.245, 8.819, 23.409], [4.831, 0.07, 22.31], [0.403, 1.894, 18.228], [10.078, 3.572, 22.31], [4.142, 5.368, 19.726], [6.243, 5.317, 21.827], [2.986, 1.879, 13.664], [3.571, 1.644, 18.564], [4.188, 6.166, 15.964], [8.644, 7.068, 23.835], [3.392, 0.07, 23.834], [3.716, 5.32, 22.021], [9.011, 10.265, 17.395], [0.951, 7.072, 23.781], [10.724, 9.617, 15.22], [6.202, 3.57, 23.784], [0.994, 8.818, 21.824], [3.393, 3.57, 23.837], [2.244, 5.32, 23.409], [8.644, 0.069, 23.833], [7.497, 8.819, 23.41], [10.234, 2.329, 14.57], [2.245, 1.818, 23.409], [5.671, 2.71, 17.565], [0.993, 5.32, 21.823], [9.725, -0.001, 20.019], [1.967, 8.62, 19.962], [4.958, 7.157, 20.296], [3.715, 1.821, 22.02], [8.967, 8.819, 22.02], [8.964, 5.321, 22.019], [9.527, 8.75, 18.881], [9.123, 5.047, 18.46], [7.558, 2.772, 19.452], [1.268, 8.933, 18.137], [8.643, 3.571, 23.837], [6.243, 1.812, 21.827], [1.979, 9.196, 16.117], [0.992, 1.811, 21.825], [2.323, 5.458, 15.901], [5.098, 8.186, 17.997], [7.495, 1.818, 23.411], [6.023, 8.866, 19.638], [3.994, 1.778, 16.692], [0.754, 5.235, 19.587], [8.798, 1.297, 18.744], [7.217, 4.114, 18.006], [4.83, 3.571, 22.313], [1.731, 2.01, 19.807], [3.393, 7.069, 23.834], [6.243, 8.818, 21.827], [1.078, 5.354, 17.588], [10.081, 0.071, 22.308], [7.496, 5.32, 23.411], [3.715, 8.82, 22.02], [0.952, 3.572, 23.779], [4.83, 7.072, 22.31], [6.203, 0.071, 23.783], [0.952, 0.07, 23.781], [8.376, 0.214, 14.408], [5.622, 1.763, 19.547], [2.124, 0.08, 20.134], [10.081, 7.07, 22.308], [1.882, 0.968, 16.041], [9.473, 7.766, 17.095], [5.635, 5.422, 18.292], [9.558, 5.86, 16.716], [1.144, 0.538, 13.601], [1.645, 7.265, 15.738], [7.163, 3.233, 13.655], [2.683, 3.386, 16.437], [3.85, 8.745, 12.54], [5.339, 9.576, 13.814], [2.607, 9.375, 14.205], [8.477, 2.62, 16.874], [7.519, 5.503, 16.46], [5.808, 6.884, 16.767], [0.762, 2.564, 16.384], [7.769, 8.068, 19.263], [8.735, 7.326, 14.592], [7.006, 0.302, 18.998], [10.612, 4.274, 13.446], [5.793, 4.758, 11.701], [4.735, 3.936, 13.975], [7.841, 1.94, 15.039], [8.821, 9.168, 15.631]]}, "notes_on_the_results": {"known_limit": "Where our DFT code holds a lanthanide's 4f shell in the core, it uses pslibrary's PAW files with an added f projector. That projector was set by agreement with VASP, so a repeat in VASP isn't wholly independent. "}, "run_times": ["melt and quench of 2 cells with the learned potential PET-MAD, 64 runs (167 atoms): 2,367 to 5,759 s each on 4 vCPUs (AMD EPYC, Intel Xeon).", "r²SCAN relaxation in our DFT code, 127 runs (167 atoms): 127 to 958 s each on 16 vCPUs (AMD EPYC, Intel Xeon).", "HSE06 single point in our DFT code, 4 runs (167 atoms): 510 to 1,216 s each on 16 vCPUs (AMD EPYC, Intel Xeon)."]}